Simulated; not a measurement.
{"formula": "MgAl2O4", "space_group": "Fd-3m", "property": "the optical frequencies, with the atoms that move in each", "method": {"name": "lattice dynamics at Γ, starting from the crystal as relaxed in revTPSS", "program": "VASP 6.6.1", "run_in": "revTPSS", "as_run": ["VASP calculated the vibrations at Γ from displacements in revTPSS, for the relaxed crystal."], "in_general": "The harmonic frequencies at the zone centre of the primitive cell are calculated in the ground state's own method and magnetic order, for a metal or an insulator. They leave out the longitudinal shift, anharmonicity and the rest of the zone, so they can't show that a crystal is stable. Against 15 or more crystals' measurements, r²SCAN's and HSE06's highest frequency was typically 2 or 3% off, more if soft. Our DFT code gives the force constants, or VASP the forces on displaced atoms, from which our own scripts take them. The scripts impose the crystal's symmetry and the acoustic sum rule, and find the modes."}, "notes": ["VASP calculated the vibrations at Γ from displacements in revTPSS, for the relaxed crystal."], "values": {"lowest_optical_vibration_at_Γ_in_cm⁻¹": 254, "highest_vibration_at_Γ_without_the_longitudinal_shift_in_cm⁻¹": 746}, "structure": {"origin_choice": 2, "cell": {"a": 8.124}, "sites": [["Mg", "8a", 0.125, 0.125, 0.125], ["Al", "16d", 0.5, 0.5, 0.5], ["O", "32e", 0.2635, 0.2635, 0.2635]], "relaxed_in": "revTPSS", "starting_structure": "a measured one from the Crystallography Open Database"}, "notes_on_the_results": {"notes": ["Optical vibrations at Γ in cm⁻¹, each with the element that has the largest share of its kinetic energy: 254 (×3, 79% Al), 296 (×3, 50% Mg), 305 (×3, 70% Mg), 335 (×3, 100% O), 383 (×2, 100% Al), 394 (×2, 100% O), 449 (×3, 79% O), 465 (×3, 53% Al), 544 (×3, 77% O), 568 (×3, 46% Al), 582 (×2, 100% O), 642 (100% Al), 651 (×3, 93% O), 661 (×3, 60% O), 731 (100% O), 746 (100% O). In a polar crystal these are the transverse frequencies.", "Each element's frequency in cm⁻¹, if one of its atoms moved in every primitive cell, all in step, with the other atoms held, as a root mean square over sites and directions: Mg 394, Al 441 and O 512. The root mean square of all the frequencies at Γ, with the three acoustic ones as zero, is 477 cm⁻¹."]}, "run_times": {"this_calculation": ["VASP, revTPSS forces in one displaced cell for Γ phonons, 4 runs (14 atoms, 4×4×4 k-mesh): 66 s to 2.8 min each on 16 vCPUs, summing to 6.5 min."]}}